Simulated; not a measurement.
{"formula": "Fe5Rh", "space_group": "Cmmm", "property": "relaxed structure and formation energy", "method": {"name": "r²SCAN", "program": "dft", "known_error": "On magnetic metals in our tests, it missed measured formation enthalpies by 0.08 eV per atom and volumes by 2% on average. Its competing phases and elements may have used any of our builds. Put on one zero, their energies agreed within 0.13 meV per atom in nine of ten, but about one magnetic run in fifty ended in another state."}, "notes": ["A learned potential took the relaxation's first steps, and DFT finished it. No distortion of lower symmetry was looked for, except any that an order of spins or orbitals brings, so the crystal may be unstable against one.", "The hull is built from a list of measured and predicted phases of these elements, in the same method. Most of those were relaxed by a learned potential and then loosely by DFT, which in a few left the potential's cell as it was.", "In our tests the cohesive energies of 22 transition metals missed by 0.4 eV per atom on average, and a compound carries its elements' errors in proportion.", "The states at the Fermi level are averaged over about 0.1 eV.", "A label such as Fe1 counts that element's sites, in the structure's order.", "The formation energy is relative to ferromagnetic bcc Fe and fcc Rh.", "r²SCAN puts the magnetic metals Cr, Fe and Co too low in energy beside many of their compounds, so one that has been made can seem unstable, most of all where that element is among its competing phases. In our tests, the formation energies of CoSb, Co₂P, Zr₂Co, HfCo₂, FeGe, FeSi and Cr₃Si lay about 0.1 to 0.2 eV per atom above measured ones, but those of Pt's alloys with Cr or Fe (CrPt₃, FePt, FePt₃ and Fe₃Pt) lay about as far below.", "The calculation leaves out spin–orbit coupling, which is strong on Rh, and can change or remove the moments, and with them the order and any gap.", "r²SCAN can give a metal moments that are too large, or that the real one lacks, and can choose the wrong order."], "structure": {"cell": {"a": 4.137, "b": 12.27, "c": 2.912}, "sites": [["Fe", "2a", 0, 0, 0], ["Fe", "4i", 0, 0.329, 0], ["Fe", "4j", 0, 0.1676, 0.5], ["Rh", "2c", 0.5, 0, 0.5]], "relaxed_in": "r²SCAN", "before_relaxation": {"source": "a calculated one from the Alexandria database", "space_group": "Cmmm", "cell": {"a": 4.13, "b": 12.289, "c": 2.926}, "sites": [["Fe", "2a", 0, 0, 0], ["Fe", "4i", 0, 0.3282, 0], ["Fe", "4j", 0, 0.1669, 0.5], ["Rh", "2c", 0.5, 0, 0.5]]}}, "values": {"formation_energy_eV_per_atom": -0.107, "energy_above_hull_meV_per_atom": 3, "cohesive_energy_eV_per_atom": 4.9, "band_gap_eV": 0.0, "states_at_fermi_level_per_eV_per_atom": 0.48, "unenhanced_sommerfeld_coefficient_mJ_per_K2_per_mol_of_atoms": 1.13, "density_g_per_cm3": 8.59, "volume_Å3_per_atom": 12.32, "magnetic_order": "ferromagnetic", "kind_of_order_is_decided_in_this_method": true, "net_moment_μB_per_formula_unit": 14.86, "dimensions_of_bonding": 3, "is_polar": false, "nearest_neighbours_Å": {"Fe–Fe": 2.46, "Fe–Rh": 2.53}, "neighbours": {"Fe1": "10 Fe (4 at 2.52, 2 at 2.91 and 4 at 2.95 Å) and 4 Rh at 2.53 Å", "Fe2": "12 Fe (6 at 2.46 to 2.53 and 6 at 2.84 to 2.95 Å) and 2 Rh at 2.55 Å", "Fe3": "12 Fe (8 at 2.46 to 2.53 and 4 at 2.89 to 2.91 Å) and 2 Rh at 2.92 Å", "Rh": "12 Fe (4 at 2.53, 4 at 2.55 and 4 at 2.92 Å) and 2 Rh at 2.91 Å"}, "lowest_mixture_of_other_formulas": [{"formula": "Fe3Rh", "space_group": "P4/mmm", "share_of_atoms": 0.667, "formation_energy_eV_per_atom": -0.165, "structure_is_from": "Alexandria"}, {"formula": "Fe", "share_of_atoms": 0.333}], "energy_above_that_mixture_meV_per_atom": 3}, "notes_on_the_results": {"notes": ["Another structure of this formula, one from Alexandria in space group C2/m, lies 2 meV per atom below the crystal, which counts as a tie, and has nearly the same volume."]}, "run_times": {"relaxation_and_ground_state": ["The learned potential PET-OMat, first guess at the structure, which DFT may not use (6 atoms): 6 s on 4 vCPUs (Intel Xeon).", "r²SCAN single point, 19 runs: from 7 s (6 atoms, 120 k-points, spin-polarised) to 35 s (6 atoms, 1,188 k-points, spin-polarised) on 4 vCPUs (Intel Xeon), summing to 5.6 min.", "r²SCAN single point, 13 runs (12 atoms, spin-polarised): from 5 s to 50 s (both of those: 240 k-points, light settings) on 16 vCPUs, summing to 3.9 min.", "r²SCAN relaxation, 4 runs (spin-polarised): from 7 s (6 atoms, 486 k-points, 6 steps) to 16 s (12 atoms, 280 k-points, 10 steps) on 16 vCPUs, summing to 47 s.", "r²SCAN single point with band energies (6 atoms, 1,188 k-points, bands at 448 k-points, spin-polarised): 10 s on 16 vCPUs (AMD EPYC).", "Together these used 1.7 vCPU-hours."]}}